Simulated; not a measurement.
{"reaction": "[NbOCl(OH)₂(H₂O)₂] + Cl⁻ + H⁺ ⇌ [NbOCl₂(OH)(H₂O)₂] + H₂O", "what": "Exchange of hydroxide, oxide or water for Cl⁻, and a proton, to give Nb(V) with 2 × chloride, at a net charge of 0", "ligand": {"name": "chloride", "as_a_neutral_molecule": "HCl", "SMILES_without_its_movable_protons,_and_with_its_donors_numbered": "[Cl-:1]"}, "about": "An equilibrium in water at 25 °C and infinite dilution, of the sort that decides what wet etches, cleans and polishes dissolve and keep in solution. A complex here has one central atom, and is given in its lowest form found, with whatever number of bound waters that has. Ions and ligands are crossed to fill series, so many of these species would really precipitate, polymerise or react further, or form too slowly to be seen, and none of that is considered.", "series": ["Exchange of hydroxide, oxide or water for Cl⁻, and a proton, to give M(V) with 2 × chloride, at a net charge of 0", "Exchange of hydroxide, oxide or water for L, with a charge of −1, and a proton, to give Nb(V) with 2 × L, at a net charge of 0", "Exchange of hydroxide, oxide or water for Cl⁻, and a proton, to give Nb(V) with n × chloride, at a net charge of 0", "Exchange of hydroxide, oxide or water for Cl⁻, and a proton, to give Nb(V) with 2 × chloride, at a net charge of q"], "method": {"solvent": "There are two models of the water, both inside a continuum. The fuller one gives each solute 12 explicit outer waters, beyond any that are bound to its centre. The other has no outer waters. The continuum has no hydrogen bonds, and hydrates small or highly charged ions too weakly, so without outer waters a reaction that neutralises charge is often too favourable by many powers of ten.", "structures": "The learned potential OrbMol-v2, with a cheap continuum and corrections from DFT, searched the number of bound waters, the donors, the protons' places, the shape and the conformation. The lowest forms were then relaxed in B3LYP-D4 by PySCF, in C-PCM water with SMD's radii, with def2-SVP on H to F, def2-TZVP on heavier atoms (less the main groups' f functions), and diffuse functions on N, chalcogens and halogens. They were ranked by their free energy in ωB97M-V, the main method, less 8 kJ/mol for each bound water, which is our estimate of its gain from outer waters. The lowest was given outer waters, as were any close second and any likely form with one or two more bound waters, which may last only among outer ones. The lowest of those was then taken, by that method and the potential's vibrations, or by DFT's own where those were in doubt. It's used in every method. The model with no outer waters uses the form from which that cluster was begun, which needn't be its own lowest. Except under its clusters, a species is described below as it is with no outer waters.", "outer_waters": "The learned potential searched about 250 arrangements of the outer waters on that form, and B3LYP-D4 relaxed the whole of the likeliest cluster in which the solute keeps its protons and ligands. Its vibrations are from one-sided differences of DFT's forces, less the potential's estimate of their anharmonic error. A solute X has the chemical potential of X(H₂O)₁₂, less that of (H₂O)₁₂ at a twelfth of the liquid's concentration. One minimum so stands for the liquid's many arrangements. Bound waters may come off as it relaxes, which leaves more than 12 outer ones, and those further ones are subtracted at water's own chemical potential. The solute's conformation isn't searched again among the waters, so it may keep an inner hydrogen bond that they would really open. A free ligand, or an ion with only water's ligands, usually has the mean of two or three independent searches. Any CCSD(T) value with outer waters is ωB97M-V's, plus what CCSD(T) changes in the reaction without them, in which each proton is for this counted as H₃O⁺ less H₂O. There is none if a species has another form among the waters.", "free_energies": "All methods share the terms for nuclear motion: a rigid rotor with B3LYP-D4's unscaled harmonic vibrations, from differences of its forces, with Grimme's free-rotor entropy for modes under about 100 cm⁻¹. Small imaginary wavenumbers, which waters' nearly free turns often give, count as real. The terms include the spin's multiplicity and the symmetry number, which for a complex and its clusters is that of its donors on the nearest ideal polyhedron, halved if it's chiral and its ligand isn't. A linear complex has the whole molecule's, if that is larger. Other forms, conformers and orbital degeneracy aren't counted. Solutes are at 1 mol/L, and water is the pure liquid.", "stand_ins": "So it searched again, with a closed-shell element standing in for the centre, for the outer waters of [NbOCl(OH)₂(H₂O)₂], and for the outer waters of [NbOCl₂(OH)(H₂O)₂]. DFT relaxed both results with the real element, and the second was taken if it was clearly lower or a new form.", "energies": "Final energies are single points by PySCF, in the def2-TZVPD basis with density fitting, in SMD's continuum of water at 25 °C, with SMD18's radii for Br and I and at least 2 Å for each metal. Elements past Kr have def2's scalar-relativistic core potentials, and there is no other relativity, no spin–orbit coupling and no counterpoise correction. The second continuum is C-PCM, with 1.2 times the van der Waals radii (1.32 Å for H, and at least 2.4 Å for metals) and no surface tensions. The values in a vacuum are on the same structures. There most ions with two or more negative charges don't bind their last electrons, which only the basis holds in. CCSD(T) is a composite estimate of its basis limit in a vacuum, with ωB97M-V's solvation energy added: Hartree–Fock in quadruple zeta, MP2's correlation extrapolated from triple and quadruple zeta (both by PySCF), and Psi4's DLPNO-CCSD(T) less its local MP2 in triple zeta, with its normal cut-offs, but for a tight one on pairs and looser ones on triples. The bases are jun-cc-pV(n+d)Z for H, B to F and Al to Cl, cc-pwCVnZ for the d block, and aug-cc-pwCVnZ less its highest diffuse shell for the heavier p block, with core potentials from Cu on. The d block's outer cores and the heavier p block's d shells are correlated, and other cores are frozen. On 14 small reactions of ours, the local approximation was 0.014 eV (0.6% of their mean size) from canonical CCSD(T) on average, and at most 0.04 eV (3%), and bound every complex a little too weakly. The local approximation can err more for a metal's oxo ions than for other species. On seven such reactions it was within 0.04 eV of canonical CCSD(T) for four, and off by 1.0, 2.2 and 2.3 powers of ten for the rest, the last being for HMnO₄'s pKa with no outer waters, which it puts at −2.0 against the canonical −4.3 (about 50% off).", "water": "With outer waters, a water molecule's chemical potential is the step from (H₂O)₁₂ to (H₂O)₁₃, by the means of about 16 searches of each. Without them, it's that of one molecule in the continuum, at 55.34 mol/L.", "protons": "With outer waters, the proton's chemical potential is calculated, as the step from (H₂O)₁₂ to H⁺(H₂O)₁₂. Without them it isn't calculated: its hydration free energy is −1112.5 kJ/mol, which Tissandier and colleagues derived from measurements (as given by Kelly, Cramer and Truhlar, J. Phys. Chem. B 111, 408).", "properties": "Charges, spins and Wiberg's bond orders are of ωB97M-V's orbitals in SMD, in intrinsic atomic orbitals that are built on the free atoms' Hartree–Fock orbitals. The frontier levels are that calculation's too, where the lowest empty one is often a diffuse state, and the dipole is about the centre of mass.", "tests": "Of 464 species that were searched again with twice the starts, 13 came out over 14 kJ/mol lower with outer waters, which is 2.5 powers of ten in a constant, and 13 as much higher. The largest fall was 25 kJ/mol. Of 925 searches of outer waters on ions that had several, 1 ended over 25 kJ/mol above their middle one, or the lower of two. Such a stray is left out, but wouldn't be noticed in a complex with a ligand, which nearly always has only one. In 189 reactions with no outer waters, ωB97M-V/def2-QZVPPD was 2.9 kJ/mol from the main method on average (4.2% of their free energies' mean size). In 189 reactions with no outer waters, ωB97M-V by Psi4 was 0.9 kJ/mol from the main method on average (1.3% of their free energies' mean size).", "runs": "The runs below include those on rival forms, whose warnings needn't apply to the forms that are used."}, "results": [{"model": "with 12 outer waters", "equation": "[NbOCl(OH)₂(H₂O)₂] + Cl⁻ + H⁺ ⇌ [NbOCl₂(OH)(H₂O)₂] + H₂O", "known_error": "We found too few measured constants of this sort to check it. As a rough guide, this is the check of our binding constants. Against 553 binding constants that were measured, or follow from measured constants, ωB97M-V's values with 12 outer waters were 2.5 powers of ten off on average (50% of their mean size), with a mean error of +1.8.", "scatter": "Independent searches of one solute's outer waters scatter by about 6 kJ/mol, which here is a standard deviation of about 1.5 in the value.", "log₁₀ K of exchange": {"ωB97M-V": -1.2, "PBE0-D3(BJ)": -1.9, "r²SCAN-D4": -2.3, "CCSD(T)": 1.5}, "agreement": "The 4 methods differ in sign, and span 3.8, or 317% of ωB97M-V's value. They share the structures and the model of the water, whose errors aren't in that spread."}, {"model": "with no outer waters", "equation": "[NbOCl(OH)₂(H₂O)₂] + Cl⁻ + H⁺ ⇌ [NbOCl₂(OH)(H₂O)₂] + H₂O", "known_error": "We found too few measured constants of this sort to check it. As a rough guide, this is the check of our binding constants. Against 553 binding constants that were measured, or follow from measured constants, ωB97M-V's values with no outer waters were 9.3 powers of ten off on average (185% of their mean size), with a mean error of +9.3.", "log₁₀ K of exchange": {"ωB97M-V": 3.3, "PBE0-D3(BJ)": 6.9, "r²SCAN-D4": 5.5, "LC-ωPBE-D3(BJ)": 6.6, "CCSD(T)": 7.5}, "agreement": "The 5 methods agree in sign, and span 4.2, or 127% of ωB97M-V's value. They share the structures and the model of the water, whose errors aren't in that spread.", "in_another_continuum": {"ωB97M-V in C-PCM": -0.4}}], "free_energy's_parts_kJ_per_mol": {"ωB97M-V energy in a vacuum": -1433.1, "ωB97M-V SMD solvation": 257.6, "the protons' cited hydration": 1112.5, "B3LYP-D4 nuclear motion, with spin and symmetry": 44.4, "total with no outer waters": -18.6, "ωB97M-V change to the model with outer waters": 25.4, "total with 12 outer waters": 6.8}, "species": [{"species": "[NbOCl(OH)₂(H₂O)₂]", "spin": "singlet", "coordination_number": 6, "shape": "distorted octahedral", "opposite_each_other": ["H₂O and O", "H₂O and OH"], "bonds_to_the_centre": [{"donor": "Cl", "B3LYP-D4_lengths_Å": [2.481], "ωB97M-V_bond_orders": [0.59]}, {"donor": "O", "B3LYP-D4_lengths_Å": [1.726], "ωB97M-V_bond_orders": [1.88]}, {"donor": "OH", "B3LYP-D4_lengths_Å": [1.928, 1.944], "ωB97M-V_bond_orders": [0.9, 0.83]}, {"donor": "H₂O", "B3LYP-D4_lengths_Å": [2.284, 2.429], "ωB97M-V_bond_orders": [0.28, 0.18]}], "ωB97M-V_charges_e": {"Nb": 1.73, "Cl": -0.56, "OH, on average": -0.4, "H₂O, on average": 0.14, "O": -0.65}, "most_positive_proton": {"on": "O", "ωB97M-V_charge_e": 0.442, "B3LYP-D4_bond_length_Å": 0.972}, "ωB97M-V_levels_eV": {"highest filled": -10.555, "lowest empty": 0.535}, "ωB97M-V_dipole_D": 12.55, "ωB97M-V_SMD_solvation_energy_kJ_per_mol": -140.8, "CCSD_T1_diagnostic": 0.0204, "B3LYP-D4_zero_point_energy_kJ_per_mol": 204.8, "symmetry_number": 0.5, "searched": {"relaxations by the learned potential": 264, "constitutions ranked by DFT": 17, "forms that DFT began to relax": 7}, "other_forms": [{"form": "[NbOCl(OH)₂(H₂O)]", "spin": "singlet", "shape": "trigonal bipyramidal", "donors": {"Cl": 1, "H₂O": 1, "OH": 2, "O": 1}, "free_energy_above_it_with_no_outer_waters_kJ_per_mol": {"ωB97M-V": 20.6, "PBE0-D3(BJ)": 13.2, "r²SCAN-D4": 19.3, "LC-ωPBE-D3(BJ)": 17.5}}], "its_clusters_with_outer_waters": [{"hydrogen_bonds_given_to_the_outer_waters": 6, "hydrogen_bonds_taken_from_them": 5, "ωB97M-V_charge_on_them_e": 0.21, "B3LYP-D4_bonds_to_the_centre_Å": {"Cl": [2.571], "O": [1.741], "OH": [1.897, 1.938], "H₂O": [2.243, 2.395]}, "ωB97M-V_chemical_potential_less_that_with_no_outer_waters_kJ_per_mol": 4.7}]}, {"species": "Cl⁻", "spin": "singlet", "ωB97M-V_most_negative_donor's_charge_e": -1.0, "ωB97M-V_levels_eV": {"highest filled": -8.9, "lowest empty": 2.17}, "ωB97M-V_dipole_D": 0.0, "ωB97M-V_SMD_solvation_energy_kJ_per_mol": -269.7, "CCSD_T1_diagnostic": 0.0066, "B3LYP-D4_zero_point_energy_kJ_per_mol": 0.0, "symmetry_number": 1, "its_clusters_with_outer_waters": [{"hydrogen_bonds_given_to_the_outer_waters": 0, "hydrogen_bonds_taken_from_them": 4, "ωB97M-V_charge_on_them_e": -0.25, "ωB97M-V_chemical_potential_less_that_with_no_outer_waters_kJ_per_mol": -32.2}, {"hydrogen_bonds_given_to_the_outer_waters": 0, "hydrogen_bonds_taken_from_them": 4, "ωB97M-V_charge_on_them_e": -0.27, "ωB97M-V_chemical_potential_less_that_with_no_outer_waters_kJ_per_mol": -30.5}, {"hydrogen_bonds_given_to_the_outer_waters": 0, "hydrogen_bonds_taken_from_them": 4, "ωB97M-V_charge_on_them_e": -0.26, "ωB97M-V_chemical_potential_less_that_with_no_outer_waters_kJ_per_mol": -31.9}]}, {"species": "[NbOCl₂(OH)(H₂O)₂]", "spin": "singlet", "coordination_number": 6, "shape": "distorted octahedral", "opposite_each_other": ["Cl and Cl", "H₂O and O", "H₂O and OH"], "bonds_to_the_centre": [{"donor": "Cl", "B3LYP-D4_lengths_Å": [2.419, 2.419], "ωB97M-V_bond_orders": [0.68, 0.68]}, {"donor": "O", "B3LYP-D4_lengths_Å": [1.718], "ωB97M-V_bond_orders": [1.92]}, {"donor": "OH", "B3LYP-D4_lengths_Å": [1.904], "ωB97M-V_bond_orders": [1.0]}, {"donor": "H₂O", "B3LYP-D4_lengths_Å": [2.267, 2.427], "ωB97M-V_bond_orders": [0.29, 0.18]}], "ωB97M-V_charges_e": {"Nb": 1.6, "Cl, on average": -0.49, "O": -0.59, "OH": -0.32, "H₂O, on average": 0.15}, "most_positive_proton": {"on": "O", "ωB97M-V_charge_e": 0.443, "B3LYP-D4_bond_length_Å": 0.972}, "ωB97M-V_levels_eV": {"highest filled": -10.75, "lowest empty": -0.251}, "ωB97M-V_dipole_D": 12.23, "ωB97M-V_SMD_solvation_energy_kJ_per_mol": -122.1, "CCSD_T1_diagnostic": 0.0203, "B3LYP-D4_zero_point_energy_kJ_per_mol": 174.1, "symmetry_number": 1, "searched": {"relaxations by the learned potential": 264, "constitutions ranked by DFT": 22, "forms that DFT began to relax": 7}, "other_forms": [{"form": "[NbOCl₂(OH)(H₂O)]", "spin": "singlet", "shape": "square pyramidal", "donors": {"Cl": 2, "O": 1, "OH": 1, "H₂O": 1}, "free_energy_above_it_with_no_outer_waters_kJ_per_mol": {"ωB97M-V": 19.9, "PBE0-D3(BJ)": 14.3, "r²SCAN-D4": 19.8, "LC-ωPBE-D3(BJ)": 16.8}}], "B3LYP-D4_harmonic_wavenumbers_cm⁻¹": "55i 13 88 104 127 149 156 160 188 222 225 260 269 293 302 318 370 449 519 593 606 681 954 1572 1576 3729 3749 3753 3804 3827", "B3LYP-D4_atoms_Å": "Nb 0.000 0.000 0.000; Cl -1.260 1.838 0.940; Cl 0.268 -2.285 -0.747; O 0.737 0.813 -1.322; O 1.448 0.032 1.236; O -2.000 -0.320 -1.019; O -1.182 -1.165 1.771; H -1.416 -2.102 1.673; H 1.368 -0.366 2.120; H -2.791 0.154 -0.710; H -2.292 -1.213 -1.271; H -1.936 -0.750 2.221", "its_clusters_with_outer_waters": [{"hydrogen_bonds_given_to_the_outer_waters": 5, "hydrogen_bonds_taken_from_them": 4, "ωB97M-V_charge_on_them_e": 0.29, "B3LYP-D4_bonds_to_the_centre_Å": {"Cl": [2.41, 2.533], "O": [1.736], "OH": [1.877], "H₂O": [2.236, 2.272]}, "ωB97M-V_chemical_potential_less_that_with_no_outer_waters_kJ_per_mol": -3.5}], "the_first_cluster's_B3LYP-D4_atoms_Å": "Nb 0.000 0.000 0.000; Cl -1.727 1.338 1.016; Cl 1.218 -1.751 -1.365; O 1.153 1.249 -0.351; O 0.703 -0.749 1.571; O -1.024 0.412 -1.945; O -1.611 -1.601 -0.029; H -1.470 -2.515 -0.396; H 1.630 -0.541 1.919; H -0.677 1.185 -2.486; H -1.182 -0.343 -2.586; H -2.565 -1.392 -0.254; O -0.034 -0.342 -5.714; H 0.798 -0.232 -5.194; H -0.355 0.559 -5.873; O -3.752 1.259 -1.939; H -2.791 1.061 -1.923; H -3.985 1.270 -2.879; O -3.509 -3.009 -2.850; H -2.849 -2.478 -3.354; H -4.058 -3.460 -3.509; O -0.195 2.512 -3.324; H 0.780 2.533 -3.191; H -0.319 2.385 -4.278; O -1.341 -1.569 -3.686; H -0.955 -1.150 -4.502; H -0.669 -2.208 -3.397; O 2.475 2.127 -2.591; H 2.470 1.312 -3.144; H 2.051 1.844 -1.747; O 4.187 -0.672 -0.185; H 3.387 -0.969 -0.655; H 4.466 0.158 -0.645; O -4.145 -1.237 -0.788; H -4.086 -1.867 -1.541; H -4.140 -0.346 -1.209; O 3.161 -0.182 2.276; H 3.614 -0.351 1.406; H 3.551 -0.816 2.898; O -1.617 -4.070 -1.111; H -2.309 -3.856 -1.779; H -0.831 -4.305 -1.627; O 4.953 1.677 -1.411; H 5.633 1.548 -2.090; H 4.137 1.925 -1.908; O 2.184 -0.219 -4.051; H 2.985 -0.652 -4.386; H 1.897 -0.767 -3.291"}], "run_times": ["a search by a learned potential (OrbMol-v2, with a cheap continuum), with single points by B3LYP-D4 in C-PCM water in PySCF, 3 runs (3 to 16 atoms): 18 to 142 s each on 8 vCPUs (AMD EPYC).", "relaxation of the likeliest forms by B3LYP-D4 in C-PCM water, in PySCF, 4 runs (12 to 15 atoms): 58 to 231 s each on 8 vCPUs (AMD EPYC, Intel Xeon).", "a search by a learned potential (OrbMol-v2, with a cheap continuum), with single points and forces by B3LYP-D4 in C-PCM water in PySCF, 2 runs (16 to 18 atoms): 179 to 310 s each on 8 vCPUs (AMD EPYC).", "relaxation of the likeliest forms by B3LYP-D4 in C-PCM water, in PySCF (3 atoms): 17 s on 4 vCPUs (AMD EPYC).", "vibrations by B3LYP-D4 in C-PCM water, in PySCF, 3 runs (3 to 10 atoms): 5 to 224 s each on 4 vCPUs (AMD EPYC).", "def2-TZVPD single points in PySCF, in four functionals in SMD water, and in ωB97M-V also in C-PCM and a vacuum, 12 runs (1 to 15 atoms): 9 to 453 s each on 4 vCPUs (AMD EPYC, Intel Xeon).", "vibrations by B3LYP-D4 in C-PCM water, in PySCF, 2 runs (12 to 13 atoms): 139 to 156 s each on 16 vCPUs (AMD EPYC, Intel Xeon).", "a search for forms with more bound waters by a learned potential (OrbMol-v2, with a cheap continuum), with single points by B3LYP-D4 in C-PCM water in PySCF, 2 runs (15 to 16 atoms): 46 to 48 s each on 8 vCPUs (AMD EPYC, Intel Xeon).", "a search of outer waters by a learned potential (OrbMol-v2, with a cheap continuum), 5 runs (37 to 49 atoms): 419 to 1,269 s each on 32 vCPUs (AMD EPYC).", "relaxation with outer waters by B3LYP-D4 in C-PCM water, in PySCF, 7 runs (37 to 49 atoms): 310 to 995 s each on 16 vCPUs (AMD EPYC, Intel Xeon).", "a search of outer waters by a learned potential (OrbMol-v2, with a cheap continuum), with a closed-shell stand-in for the centre, 2 runs (48 to 49 atoms): 1,107 to 1,365 s each on 32 vCPUs (AMD EPYC).", "vibrations with outer waters by B3LYP-D4 in C-PCM water, in PySCF, 7 runs (37 to 49 atoms): 642 to 1,736 s each on 32 vCPUs (AMD EPYC).", "def2-TZVPD single points in PySCF, in three functionals in SMD water, 2 runs (48 to 49 atoms): 882 to 1,183 s each on 16 vCPUs (AMD EPYC).", "single point by B3LYP-D4 in C-PCM water, in PySCF (1 atoms): 11 s on 4 vCPUs (AMD EPYC).", "def2-TZVPD single points in PySCF, in three functionals in SMD water, 3 runs (37 atoms): 535 to 639 s each on 8 vCPUs (AMD EPYC, Intel Xeon)."]}